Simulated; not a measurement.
{"formula": "C30H30Er2N2O16", "space_group": "P-1", "property": "electric field gradients and quadrupole couplings", "method": {"name": "r²SCAN+rVV10", "program": "our DFT code", "known_error": "In our tests on 74 crystals, 83 quadrupole couplings of various elements lay typically 10% from the measured ones, and within 25% four times in five, though small ones can be far off."}, "notes": ["The gradients are for atoms at rest. Vzz is the tensor's principal value of largest size. A coupling is the size of eQVzz/h, for the isotope's tabulated quadrupole moment Q (Stone, IAEA, INDC(NDS)-0833, 2021). A site's number counts its element's sites in the structure's order.", "Our tests had no ²H, and no ¹⁴N in a molecule. Where water or a CH₃, NH₃ or NH₄ group turns, a measured coupling is an average, and can be far smaller.", "Any hyperfine field from the 4f moments of Er is left out.", "The remaining notes are on the crystal's structure and ground state.", "Er is calculated as trivalent, with its 4f electrons held in the core, so their moment and levels are left out. Its PAW file is pslibrary's, regenerated with an added f projector that was set by agreement with VASP.", "The gap in r²SCAN+rVV10 is usually too narrow, but the 4f levels that are left out, above all Pr's and Tb's, can really lie inside a wide gap, and make the real one narrower still."], "caution": "Some of these results are doubtful; see the notes after them.", "structure": {"cell": {"a": 8.532, "b": 10.162, "c": 10.574, "alpha": 63.04, "beta": 71.01, "gamma": 81.77}, "sites": [["N", "2i", 0.1357, 0.2319, 0.2823], ["H", "2i", 0.0118, 0.1282, 0.5117], ["H", "2i", 0.0486, 0.3213, 0.8934], ["H", "2i", 0.0634, 0.6959, 0.5868], ["H", "2i", 0.1049, 0.8507, 0.6088], ["H", "2i", 0.0692, 0.1433, 0.1628], ["H", "2i", 0.0803, 0.4127, 0.6088], ["H", "2i", 0.1405, 0.1524, 0.7334], ["H", "2i", 0.1941, 0.026, 0.2763], ["H", "2i", 0.2393, 0.6354, 0.9714], ["H", "2i", 0.2352, 0.4169, 0.6595], ["H", "2i", 0.2937, 0.9532, 0.8928], ["H", "2i", 0.2837, 0.1813, 0.1089], ["H", "2i", 0.3505, 0.3528, 0.1555], ["H", "2i", 0.4654, 0.7456, 0.7024], ["H", "2i", 0.5231, 0.9554, 0.7432], ["Er", "2i", 0.3672, 0.5632, 0.3423], ["C", "2i", 0.0144, 0.7985, 0.5929], ["C", "2i", 0.0249, 0.4001, 0.9395], ["C", "2i", 0.0796, 0.0853, 0.85], ["C", "2i", 0.0864, 0.8887, 0.0879], ["C", "2i", 0.134, 0.5776, 0.9834], ["C", "2i", 0.1588, 0.4767, 0.923], ["C", "2i", 0.1651, 0.9748, 0.938], ["C", "2i", 0.1794, 0.766, 0.1782], ["C", "2i", 0.1726, 0.1403, 0.2034], ["C", "2i", 0.2412, 0.3331, 0.2522], ["C", "2i", 0.3288, 0.448, 0.8438], ["C", "2i", 0.4393, 0.7595, 0.4483], ["C", "2i", 0.4824, 0.8569, 0.6142], ["C", "2i", 0.471, 0.8829, 0.4762], ["C", "2i", 0.5124, 0.9735, 0.6373], ["O", "2i", 0.108, 0.6851, 0.3143], ["O", "2i", 0.185, 0.4641, 0.5775], ["O", "2i", 0.2187, 0.4027, 0.328], ["O", "2i", 0.3281, 0.7428, 0.1182], ["O", "2i", 0.3497, 0.3645, 0.7787], ["O", "2i", 0.3703, 0.7886, 0.3503], ["O", "2i", 0.4513, 0.5074, 0.8394], ["O", "2i", 0.4809, 0.6284, 0.5226]], "relaxed_in": "r²SCAN+rVV10", "starting_structure": "a measured one from the Crystallography Open Database"}, "values": {"sites": {"N": {"Vzz_1e21_V_per_m2": -7.22, "asymmetry": 0.13, "Vzz_axis": "at 87° to its shortest bond (to C)", "isotope": "14N", "quadrupole_coupling_size_MHz": 3.57, "highest_NQR_line_MHz": 2.79}, "H1": {"Vzz_1e21_V_per_m2": 2.76, "asymmetry": 0.07, "isotope": "2H", "quadrupole_coupling_size_MHz": 0.191, "highest_NQR_line_MHz": 0.147}, "H2": {"Vzz_1e21_V_per_m2": 2.9, "asymmetry": 0.05, "isotope": "2H", "quadrupole_coupling_size_MHz": 0.2, "highest_NQR_line_MHz": 0.152}, "H3": {"Vzz_1e21_V_per_m2": 2.67, "asymmetry": 0.08, "isotope": "2H", "quadrupole_coupling_size_MHz": 0.184, "highest_NQR_line_MHz": 0.142}, "H4": {"Vzz_1e21_V_per_m2": 2.77, "asymmetry": 0.08, "isotope": "2H", "quadrupole_coupling_size_MHz": 0.192, "highest_NQR_line_MHz": 0.148}, "H5": {"Vzz_1e21_V_per_m2": 2.74, "asymmetry": 0.07, "isotope": "2H", "quadrupole_coupling_size_MHz": 0.189, "highest_NQR_line_MHz": 0.145}, "H6": {"Vzz_1e21_V_per_m2": 3.34, "asymmetry": 0.14, "isotope": "2H", "quadrupole_coupling_size_MHz": 0.231, "highest_NQR_line_MHz": 0.181}, "H7": {"Vzz_1e21_V_per_m2": 2.84, "asymmetry": 0.04, "isotope": "2H", "quadrupole_coupling_size_MHz": 0.196, "highest_NQR_line_MHz": 0.149}, "H8": {"Vzz_1e21_V_per_m2": 2.64, "asymmetry": 0.07, "isotope": "2H", "quadrupole_coupling_size_MHz": 0.182, "highest_NQR_line_MHz": 0.14}, "H9": {"Vzz_1e21_V_per_m2": 2.79, "asymmetry": 0.04, "isotope": "2H", "quadrupole_coupling_size_MHz": 0.193, "highest_NQR_line_MHz": 0.147}, "H10": {"Vzz_1e21_V_per_m2": 3.19, "asymmetry": 0.14, "isotope": "2H", "quadrupole_coupling_size_MHz": 0.221, "highest_NQR_line_MHz": 0.173}, "H11": {"Vzz_1e21_V_per_m2": 2.93, "asymmetry": 0.04, "isotope": "2H", "quadrupole_coupling_size_MHz": 0.203, "highest_NQR_line_MHz": 0.154}, "H12": {"Vzz_1e21_V_per_m2": 2.73, "asymmetry": 0.07, "isotope": "2H", "quadrupole_coupling_size_MHz": 0.188, "highest_NQR_line_MHz": 0.145}, "H13": {"Vzz_1e21_V_per_m2": 2.52, "asymmetry": 0.06, "isotope": "2H", "quadrupole_coupling_size_MHz": 0.174, "highest_NQR_line_MHz": 0.133}, "H14": {"Vzz_1e21_V_per_m2": 2.72, "asymmetry": 0.05, "isotope": "2H", "quadrupole_coupling_size_MHz": 0.188, "highest_NQR_line_MHz": 0.144}, "H15": {"Vzz_1e21_V_per_m2": 2.87, "asymmetry": 0.03, "isotope": "2H", "quadrupole_coupling_size_MHz": 0.198, "highest_NQR_line_MHz": 0.15}, "Er": {"Vzz_1e21_V_per_m2": null}, "C1": {"Vzz_1e21_V_per_m2": 3.39, "asymmetry": 0.28}, "C2": {"Vzz_1e21_V_per_m2": 3.37, "asymmetry": 0.08}, "C3": {"Vzz_1e21_V_per_m2": 3.25, "asymmetry": 0.09}, "C4": {"Vzz_1e21_V_per_m2": 2.7, "asymmetry": 0.4}, "C5": {"Vzz_1e21_V_per_m2": 3.43, "asymmetry": 0.09}, "C6": {"Vzz_1e21_V_per_m2": 2.69, "asymmetry": 0.43}, "C7": {"Vzz_1e21_V_per_m2": 3.44, "asymmetry": 0.08}, "C8": {"Vzz_1e21_V_per_m2": 3.68, "asymmetry": 0.31}, "C9": {"Vzz_1e21_V_per_m2": 3.36, "asymmetry": 0.02}, "C10": {"Vzz_1e21_V_per_m2": 3.52, "asymmetry": 0.6}, "C11": {"Vzz_1e21_V_per_m2": 3.79, "asymmetry": 0.37}, "C12": {"Vzz_1e21_V_per_m2": 3.7, "asymmetry": 0.42}, "C13": {"Vzz_1e21_V_per_m2": 3.42, "asymmetry": 0.13}, "C14": {"Vzz_1e21_V_per_m2": 2.69, "asymmetry": 0.43}, "C15": {"Vzz_1e21_V_per_m2": 3.22, "asymmetry": 0.1}, "O1": {"Vzz_1e21_V_per_m2": -11.0, "asymmetry": 0.77, "isotope": "17O", "quadrupole_coupling_size_MHz": 6.81, "highest_NQR_line_MHz": 1.87}, "O2": {"Vzz_1e21_V_per_m2": -13.3, "asymmetry": 0.74, "isotope": "17O", "quadrupole_coupling_size_MHz": 8.22, "highest_NQR_line_MHz": 2.27}, "O3": {"Vzz_1e21_V_per_m2": -13.2, "asymmetry": 0.63, "isotope": "17O", "quadrupole_coupling_size_MHz": 8.15, "highest_NQR_line_MHz": 2.29}, "O4": {"Vzz_1e21_V_per_m2": -11.4, "asymmetry": 0.59, "isotope": "17O", "quadrupole_coupling_size_MHz": 7.08, "highest_NQR_line_MHz": 2.0}, "O5": {"Vzz_1e21_V_per_m2": -10.7, "asymmetry": 0.82, "isotope": "17O", "quadrupole_coupling_size_MHz": 6.62, "highest_NQR_line_MHz": 1.8}, "O6": {"Vzz_1e21_V_per_m2": -11.7, "asymmetry": 0.53, "isotope": "17O", "quadrupole_coupling_size_MHz": 7.24, "highest_NQR_line_MHz": 2.07}, "O7": {"Vzz_1e21_V_per_m2": -11.7, "asymmetry": 0.52, "isotope": "17O", "quadrupole_coupling_size_MHz": 7.25, "highest_NQR_line_MHz": 2.07}, "O8": {"Vzz_1e21_V_per_m2": -11.3, "asymmetry": 0.91, "isotope": "17O", "quadrupole_coupling_size_MHz": 6.97, "highest_NQR_line_MHz": 1.87}}}, "ground_state": {"method": "r²SCAN+rVV10", "program": "our DFT code", "energy_above_hull_meV_per_atom": 147, "magnetic_order_without_4f_moments": "none"}, "notes_on_the_results": {"notes": ["In 10²¹ V/m², Vzz comes out as +8.0 (asymmetry 0.61) at Er. That isn't given as a value, since the 4f electrons are frozen as a round shell, which leaves out their own gradient.", "By Löwdin's projections, N's p orbital along the axis of Vzz holds 1.52 electrons, and the two across it 1.18 each on average. These counts move charge from anions to cations, so they compare only between sites with like neighbours, and to about 0.03 electron. In our tests such counts followed large changes of a gradient, but not always those of about 10%.", "Where the asymmetry is near 1, Vzz's sign and axis say little.", "The remaining notes are on the crystal's structure and ground state.", "Its volume ends 6% smaller than in the measured structure from which it began."]}, "run_times": {"this_property": ["Our DFT code, r²SCAN+rVV10 single point with electric field gradients (80 atoms, 60 k-points): 60 s on 16 vCPUs (AMD EPYC).", "Our DFT code, r²SCAN+rVV10 single point (80 atoms, 60 k-points): 1.7 min on 16 vCPUs (AMD EPYC).", "Together these used 43 vCPU-minutes."]}}